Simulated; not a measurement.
{"subject": "A step of wet etching: the Si–H bond of SiH–H on an edge of a ten-atom cage cut from silicon and capped with H, as on a (100) face, attacked in water by OH⁻, with 3 further water molecules", "context": "The cluster is a free molecule that stands for one site of silicon, with no lattice to hold it. The etchant is met in TMAH, KOH and ammonia baths. Clusters and etchants are crossed systematically, so this needn't be a workable etch, and one step's rate isn't a film's etch rate.", "cluster_smiles": "[SiH2]1[SiH]2[SiH2][SiH]3[SiH2][SiH]1[SiH2][SiH]([SiH2]2)[SiH:1]3[H:2]", "etchant_smiles": "[OH-:3]", "numbered_atoms": "1 is the centre, 2 leaves it, and 3 or an atom like it attacks. Protons on N, O, S and halogens are free to move, so the names are of the starting forms.", "total_charge": -1, "method": {"search": "A learned potential (OrbMol-v2), with a correction for the solvent that we fitted to DFT, searched at random for the complexes, intermediates and saddles, with protons passing directly or by way of the other molecules. It kept only paths on which the named etchant breaks the named bond, though a water may bind the centre too, and which leave the cluster's other bonds whole. So an attack by another of the molecules, on another bond or on a capping group may be faster. Most of that search ran on a quicker network that we taught to copy the potential, which then refined the lowest. All structures are closed shells, so no path by way of radicals, or of the solid's own electrons and holes, was searched.", "structures_and_vibrations": "B3LYP-D4 in PySCF, in a C-PCM continuum of water with SMD's radii (but at least 2 Å for metals), then converged the lowest candidates, followed each saddle downhill to both its ends by relaxations in short steps, and gave the vibrations, by differences of its forces. Its basis is def2-SVP on H to F, and def2-TZVP on heavier atoms without the main groups' f functions, with diffuse functions on N, chalcogens and halogens. Every structure, vibration and energy here is from DFT or beyond. ", "energies": "Final energies are single points by PySCF, in the def2-TZVPD basis with density fitting, in SMD's continuum of water at 25 °C, with SMD18's radii for Br and I and at least 2 Å for each metal. Elements past Kr have def2's scalar-relativistic core potentials, and there is no other relativity, no spin–orbit coupling and no counterpoise correction. The second continuum is C-PCM, with 1.2 times the van der Waals radii (1.32 Å for H, and at least 2.4 Å for metals) and no surface tensions. The values in a vacuum are on the same structures. There most ions with two or more negative charges don't bind their last electrons, which only the basis holds in. CCSD(T) is a composite estimate of its basis limit in a vacuum, with ωB97M-V's solvation energy added: Hartree–Fock in quadruple zeta, MP2's correlation extrapolated from triple and quadruple zeta (both by PySCF), and Psi4's DLPNO-CCSD(T) less its local MP2 in triple zeta, with its normal cut-offs, but for a tight one on pairs and looser ones on triples. The bases are jun-cc-pV(n+d)Z for H, B to F and Al to Cl, cc-pwCVnZ for the d block, and aug-cc-pwCVnZ less its highest diffuse shell for the heavier p block, with core potentials from Cu on. The d block's outer cores and the heavier p block's d shells are correlated, and other cores are frozen. On 14 small reactions of ours, the local approximation was 0.014 eV (0.6% of their mean size) from canonical CCSD(T) on average, and at most 0.04 eV (3%), and bound every complex a little too weakly.", "charges_and_bond_orders": "Charges, Wiberg's bond orders (both in intrinsic atomic orbitals) and frontier levels are ωB97M-V's in SMD. Atoms are numbered by their lines in that point's own structure, and angles are in degrees.", "free_energies": "A free energy adds to each method's energy the zero-point and thermal terms of a rigid rotor and harmonic oscillator, with Grimme's free-rotor entropy for soft modes, at 1 mol/L. Each state is the lowest arrangement that was found for it, with no symmetry number or entropy of conformers, so values are for one bond. Changes of conformer and of hydrogen bonds, the moves of protons away from an intermediate's centre or within the reactants' and products' complexes, and a metal's uptake of water are all taken to be fast.", "barriers_and_rates": "The barrier is the largest rise in free energy along the path, from the separate reactants, their complex, or any intermediate that is reached before that rise's top. B3LYP-D4, with estimated thermal terms, judges which minima off the path are so reached. But where such a minimum seemed deep enough to raise the barrier, and its way in lay within about 30 kJ/mol of that top, ωB97M-V at 25 °C settles it for all methods. Every method's barrier is along the path that is lowest by ωB97M-V, which needn't be its own lowest. Rates are Eyring's, with no tunnelling or recrossing. The continuum is that of pure water at 25 °C at every temperature, which is a rough stand-in for a hot or concentrated bath, and its own entropy is counted in the energy. Bringing molecules together costs a gas's entropy here, so a barrier from the separate reactants probably grows too fast with temperature, by roughly 15 kJ/mol in 100 K, and these rates give no reliable activation energy."}, "known_errors": "These calculations missed their check against measurements, in every method. On 31 measured rates of molecules in water, ωB97M-V's barriers are 13 kJ/mol (17%) off on average, which is over a hundredfold in rate. It orders 49 of 53 clearly different pairs of molecules' rates rightly, but its differences are about as far off as the measured ones are large. Against 19 etch rates of Si, Ge and their compounds, each taken as one site's barrier, it's 27 kJ/mol (30%) off, and orders only 16 of 21 clear pairs rightly, so it doesn't predict selectivities. Its 22 activation energies are 30 kJ/mol (51%) too low on average. No molecule tested an oxidation, fluoride's attack on Si, or any bond of Si or Ge but Si–O, and nothing tested HfO₂, ZrO₂, a low-k film or any III–V compound but AlN. For Si–Si and Si–H bonds, ωB97M-V's barriers are 4 kJ/mol (5%) off on average against five etch rates of silicon, in baths with no oxidant. Water's own path also runs in such a bath, so a barrier above water's doesn't mean that this etchant slows the step. In our own tests, three new searches in place of the one, with an earlier and less thorough way of following them up, moved 102 barriers by 4 kJ/mol (6%) on average, 13 of them by over 10, and by at most 26. Converging and vibrating the structures again in a triple-zeta basis on every atom moved 21 smaller cases' barriers by 1.2 kJ/mol (1.4%) on average, and by at most 4. The forces leave out the grid's response. Adding it, on a finer grid, moved 34 structures' free energies by 0.3 kJ/mol on average (0.4% of a typical barrier), and by at most 3.", "separate_reactants": {"about": "The zero of every level is the cluster alone at 1 mol/L, and the etchant together with its waters at 1 mol/L, each in the continuum.", "cluster": {"centre": "Si10", "centre's_charge": 0.24, "centre's_neighbours": [{"atoms": "Si10–H25", "group": "H, which leaves", "length_ang": 1.49, "bond_order": 0.96, "charge": -0.1}, {"atoms": "Si10–Si4", "group": "SiH(Si)(Si)", "length_ang": 2.348, "bond_order": 0.99, "charge": 0.03, "angle_from_the_leaving_atom": 110}, {"atoms": "Si10–Si8", "group": "SiH(Si)(Si)", "length_ang": 2.347, "bond_order": 0.99, "charge": 0.03, "angle_from_the_leaving_atom": 110}, {"atoms": "Si10–H26", "group": "H", "length_ang": 1.49, "bond_order": 0.96, "charge": -0.1, "angle_from_the_leaving_atom": 108}], "highest_filled_eV": -9.508, "lowest_empty_eV": 0.382}, "etchant_with_its_waters": {"molecules": "OH⁻ + 3 H₂O", "highest_filled_eV": -9.85}}, "mechanism": "associative: the centre takes a new group, and the bond breaks afterwards", "lowest_path_found": [{"point": "the reactants' complex", "molecules": "Si₁₀H₁₆ + OH⁻ + 3 H₂O", "free_energy_at_25_C_kJ_per_mol": {"ωB97M-V": 28.6, "PBE0-D3(BJ)": 29.3, "r²SCAN-D4": 28.5, "LC-ωPBE-D3(BJ)": 30.1, "ωB97M-V in C-PCM": 38.1}, "energy_without_thermal_terms_by_ωB97M-V_kJ_per_mol": -24.0, "centre": "Si10", "centre's_charge": 0.24, "centre's_neighbours": [{"atoms": "Si10–H11", "group": "H, which leaves", "length_ang": 1.49, "bond_order": 0.96, "charge": -0.1}, {"atoms": "Si10–Si4", "group": "SiH(Si)(Si)", "length_ang": 2.348, "bond_order": 0.99, "charge": 0.03, "angle_from_the_leaving_atom": 110}, {"atoms": "Si10–Si8", "group": "SiH(Si)(Si)", "length_ang": 2.348, "bond_order": 0.99, "charge": 0.03, "angle_from_the_leaving_atom": 110}, {"atoms": "Si10–H30", "group": "H", "length_ang": 1.49, "bond_order": 0.96, "charge": -0.1, "angle_from_the_leaving_atom": 108}], "imaginary_modes_counted_as_real_per_cm": ["14i"]}, {"point": "saddle 1", "what": "Between the two ends of its descents, Si10–O12 forms.", "unstable_mode_per_cm": "121i", "that_mode_mostly_changes": ["Si10–O12"], "free_energy_at_25_C_kJ_per_mol": {"ωB97M-V": 51.4, "PBE0-D3(BJ)": 58.8, "r²SCAN-D4": 53.7, "LC-ωPBE-D3(BJ)": 59.1, "ωB97M-V in C-PCM": 46.5}, "energy_without_thermal_terms_by_ωB97M-V_kJ_per_mol": -19.8, "centre": "Si10", "centre's_charge": 0.33, "centre's_neighbours": [{"atoms": "Si10–H11", "group": "H, which leaves", "length_ang": 1.532, "bond_order": 0.84, "charge": -0.22}, {"atoms": "Si10–Si4", "group": "SiH(Si)(Si)", "length_ang": 2.34, "bond_order": 0.98, "charge": 0.05, "angle_from_the_leaving_atom": 97}, {"atoms": "Si10–Si8", "group": "SiH(Si)(Si)", "length_ang": 2.34, "bond_order": 0.98, "charge": 0.05, "angle_from_the_leaving_atom": 97}, {"atoms": "Si10–O12", "group": "OH", "length_ang": 2.359, "bond_order": 0.16, "charge": -0.9, "hydrogen_bonds_accepted": 2, "angle_from_the_leaving_atom": 172}, {"atoms": "Si10–H30", "group": "H", "length_ang": 1.482, "bond_order": 0.94, "charge": -0.12, "angle_from_the_leaving_atom": 99}]}, {"point": "intermediate 1", "what": "an adduct", "molecules": "Si₁₀H₁₇O⁻ + 3 H₂O", "free_energy_at_25_C_kJ_per_mol": {"ωB97M-V": 19.4, "PBE0-D3(BJ)": 27.4, "r²SCAN-D4": 26.8, "LC-ωPBE-D3(BJ)": 42.4, "ωB97M-V in C-PCM": 13.0}, "energy_without_thermal_terms_by_ωB97M-V_kJ_per_mol": -47.1, "centre": "Si10", "centre's_charge": 0.7, "centre's_neighbours": [{"atoms": "Si10–H11", "group": "H, which leaves", "length_ang": 1.484, "bond_order": 0.91, "charge": -0.16}, {"atoms": "Si10–Si4", "group": "SiH(Si)(Si)", "length_ang": 2.339, "bond_order": 0.96, "charge": -0.01, "angle_from_the_leaving_atom": 118}, {"atoms": "Si10–Si8", "group": "SiH(Si)(Si)", "length_ang": 2.888, "bond_order": 0.42, "charge": -0.26, "angle_from_the_leaving_atom": 81}, {"atoms": "Si10–O15", "group": "OH", "length_ang": 1.767, "bond_order": 0.52, "charge": -0.87, "hydrogen_bonds_accepted": 2, "angle_from_the_leaving_atom": 100}, {"atoms": "Si10–H30", "group": "H", "length_ang": 1.481, "bond_order": 0.91, "charge": -0.16, "angle_from_the_leaving_atom": 117}], "imaginary_modes_counted_as_real_per_cm": ["9i"]}, {"point": "saddle 2", "what": "Between the two ends of its descents, Si10–H11 breaks.", "unstable_mode_per_cm": "102i", "that_mode_mostly_changes": ["Si10–H11"], "free_energy_at_25_C_kJ_per_mol": {"ωB97M-V": 64.7, "PBE0-D3(BJ)": 68.6, "r²SCAN-D4": 63.5, "LC-ωPBE-D3(BJ)": 73.9, "ωB97M-V in C-PCM": 67.5}, "energy_without_thermal_terms_by_ωB97M-V_kJ_per_mol": 0.4, "centre": "Si10", "centre's_charge": 0.7, "centre's_neighbours": [{"atoms": "Si10–H11", "group": "H, which leaves", "length_ang": 2.562, "bond_order": 0.11, "charge": -0.48}, {"atoms": "Si10–Si4", "group": "SiH(Si)(Si)", "length_ang": 2.343, "bond_order": 0.94, "charge": 0.0, "angle_from_the_leaving_atom": 81}, {"atoms": "Si10–Si8", "group": "SiH(Si)(Si)", "length_ang": 2.344, "bond_order": 0.94, "charge": -0.0, "angle_from_the_leaving_atom": 80}, {"atoms": "Si10–O14", "group": "OH", "length_ang": 1.677, "bond_order": 0.73, "charge": -0.9, "hydrogen_bonds_accepted": 0, "angle_from_the_leaving_atom": 71}, {"atoms": "Si10–H30", "group": "H", "length_ang": 1.501, "bond_order": 0.87, "charge": -0.17, "angle_from_the_leaving_atom": 171}]}, {"point": "intermediate 2", "what": "an intermediate with the bond broken and a new group on the centre", "molecules": "Si₁₀H₁₆O + H⁻ + 3 H₂O", "free_energy_at_25_C_kJ_per_mol": {"ωB97M-V": 49.3, "PBE0-D3(BJ)": 48.1, "r²SCAN-D4": 40.1, "LC-ωPBE-D3(BJ)": 56.8, "ωB97M-V in C-PCM": 49.7}, "energy_without_thermal_terms_by_ωB97M-V_kJ_per_mol": -3.3, "centre": "Si10", "centre's_charge": 0.73, "centre's_neighbours": [{"atoms": "Si10–H11", "group": "H, which leaves", "length_ang": 3.399, "bond_order": 0, "charge": -0.5}, {"atoms": "Si10–Si4", "group": "SiH(Si)(Si)", "length_ang": 2.353, "bond_order": 0.94, "charge": -0.01, "angle_from_the_leaving_atom": 94}, {"atoms": "Si10–Si8", "group": "SiH(Si)(Si)", "length_ang": 2.355, "bond_order": 0.94, "charge": -0.03, "angle_from_the_leaving_atom": 88}, {"atoms": "Si10–O14", "group": "OH", "length_ang": 1.658, "bond_order": 0.78, "charge": -0.92, "hydrogen_bonds_accepted": 1, "angle_from_the_leaving_atom": 38}, {"atoms": "Si10–H30", "group": "H", "length_ang": 1.49, "bond_order": 0.92, "charge": -0.14, "angle_from_the_leaving_atom": 145}]}, {"point": "saddle 3", "what": "Between the two ends of its descents, H35 moves from O14 to H11.", "unstable_mode_per_cm": "866i", "that_mode_mostly_changes": ["H11–H35", "O14–H35"], "free_energy_at_25_C_kJ_per_mol": {"ωB97M-V": 47.9, "PBE0-D3(BJ)": 45.2, "r²SCAN-D4": 34.9, "LC-ωPBE-D3(BJ)": 55.3, "ωB97M-V in C-PCM": 49.0}, "energy_without_thermal_terms_by_ωB97M-V_kJ_per_mol": 0.1, "note": "By ωB97M-V, with the thermal terms, it lies under a neighbouring minimum, and so is no barrier from that side.", "centre": "Si10", "centre's_charge": 0.74, "centre's_neighbours": [{"atoms": "Si10–H11", "group": "H, which leaves", "length_ang": 3.339, "bond_order": 0, "charge": -0.44}, {"atoms": "Si10–Si4", "group": "SiH(Si)(Si)", "length_ang": 2.356, "bond_order": 0.93, "charge": -0.02, "angle_from_the_leaving_atom": 95}, {"atoms": "Si10–Si8", "group": "SiH(Si)(Si)", "length_ang": 2.358, "bond_order": 0.93, "charge": -0.03, "angle_from_the_leaving_atom": 88}, {"atoms": "Si10–O14", "group": "OH", "length_ang": 1.646, "bond_order": 0.81, "charge": -0.95, "hydrogen_bonds_accepted": 1, "angle_from_the_leaving_atom": 37}, {"atoms": "Si10–H30", "group": "H", "length_ang": 1.492, "bond_order": 0.92, "charge": -0.14, "angle_from_the_leaving_atom": 145}], "other_changing_bonds": [{"atoms": "H11–H35", "length_ang": 1.121, "bond_order": 0.38}, {"atoms": "O14–H35", "length_ang": 1.139, "bond_order": 0.49}]}, {"point": "the products' complex", "molecules": "Si₁₀H₁₅O⁻ + H₂ + 3 H₂O", "free_energy_at_25_C_kJ_per_mol": {"ωB97M-V": -62.5, "PBE0-D3(BJ)": -54.4, "r²SCAN-D4": -66.1, "LC-ωPBE-D3(BJ)": -55.6, "ωB97M-V in C-PCM": -62.1}, "energy_without_thermal_terms_by_ωB97M-V_kJ_per_mol": -99.7, "centre": "Si10", "centre's_charge": 0.78, "centre's_neighbours": [{"atoms": "Si10–H11", "group": "H₂, which leaves", "length_ang": 5.358, "bond_order": 0, "charge": 0.0}, {"atoms": "Si10–Si4", "group": "SiH(Si)(Si)", "length_ang": 2.365, "bond_order": 0.91, "charge": -0.04}, {"atoms": "Si10–Si8", "group": "SiH(Si)(Si)", "length_ang": 2.365, "bond_order": 0.91, "charge": -0.04}, {"atoms": "Si10–O12", "group": "O", "length_ang": 1.614, "bond_order": 0.91, "charge": -1.02, "hydrogen_bonds_accepted": 3}, {"atoms": "Si10–H30", "group": "H", "length_ang": 1.502, "bond_order": 0.87, "charge": -0.18}], "imaginary_modes_counted_as_real_per_cm": ["15i"]}], "barrier": {"at_25_C_kJ_per_mol": {"ωB97M-V": 64.7, "PBE0-D3(BJ)": 68.6, "r²SCAN-D4": 63.5, "LC-ωPBE-D3(BJ)": 73.9, "ωB97M-V in C-PCM": 67.5}, "range_over_the_methods_kJ_per_mol": 10.4, "that_range_as_percent_of_ωB97M-V's_barrier": 16, "by_ωB97M-V_it_runs": "from the separate reactants to saddle 2", "its_parts_by_ωB97M-V_kJ_per_mol": {"energy_in_a_vacuum": -75.3, "the_continuum": 75.7, "zero_point_energy": 6.1, "thermal_enthalpy": -2.4, "minus_T_times_entropy": 60.6}, "the_same_rise_by_the_structures'_B3LYP-D4_kJ_per_mol": 94.3}, "rates": [{"celsius": 25, "barrier_by_ωB97M-V_kJ_per_mol": 64.7, "log10_of_the_rate_per_second_with_1_mol_per_L_of_etchant": {"ωB97M-V": 1.5, "PBE0-D3(BJ)": 0.8, "r²SCAN-D4": 1.7, "LC-ωPBE-D3(BJ)": -0.1, "ωB97M-V in C-PCM": 1.0}, "log10_of_the_dilute_rate_constant_from_the_separate_reactants_by_ωB97M-V_L_per_mol_s": 1.5}, {"celsius": 80, "barrier_by_ωB97M-V_kJ_per_mol": 75.8, "log10_of_the_rate_per_second_with_1_mol_per_L_of_etchant": {"ωB97M-V": 1.7, "PBE0-D3(BJ)": 1.1, "r²SCAN-D4": 1.8, "LC-ωPBE-D3(BJ)": 0.3, "ωB97M-V in C-PCM": 1.3}}], "net_reaction": {"about": "That bond's reaction with the neutral reagent, between separate molecules in the continuum with no explicit water, each at 1 mol/L but for water, which is pure. Against eight measured equilibria, ωB97M-V's net reactions are 28 kJ/mol (109%) too favourable for the four in which HF replaces a borate's OH, and 6 (47%) off on average for the rest.", "smiles": "O + [SiH2]1[SiH]2[SiH2][SiH]3[SiH2][SiH]1[SiH2][SiH]([SiH2]2)[SiH2]3 >> O[SiH]1[SiH]2[SiH2][SiH]3[SiH2][SiH]([SiH2]2)[SiH2][SiH]1[SiH2]3 + [H][H]", "free_energy_at_25_C_kJ_per_mol": {"ωB97M-V": -44.1, "PBE0-D3(BJ)": -36.7, "r²SCAN-D4": -48.2, "LC-ωPBE-D3(BJ)": -39.9, "CCSD(T)": -41.1, "ωB97M-V in C-PCM": -51.5}, "energy_without_thermal_terms_by_ωB97M-V_kJ_per_mol": -32.3}, "other_saddles_or_held_points": {"about": "These are the structures' own B3LYP-D4 energies, with no thermal terms, above the reactants' complex. None is on the paths above.", "list": [{"between": ["the products' complex", "intermediate 1"], "is_a_saddle": true, "energy_kJ_per_mol": 50.6, "changing_bonds_ang": ["Si–H 2.16", "H–H 0.97", "O–H 1.31"]}]}, "starts_in_the_search": 8449, "series": ["Si–H on cages cut from silicon, in which what changes is the site", "SiH–H on an edge of a ten-atom cage cut from silicon and capped with H, as on a (100) face with each etchant"], "structures_ang": {"the separate cluster": ["Si 2.608 -0.470 -0.555", "Si 1.339 -1.629 1.045", "Si -0.480 -2.666 -0.016", "Si -1.821 -1.046 -1.058", "Si -0.543 0.114 -2.649", "Si 1.279 1.159 -1.601", "Si 0.479 2.664 0.014", "Si -0.793 1.516 1.619", "Si 0.545 -0.113 2.651", "Si -2.605 0.468 0.556", "H 3.126 -1.426 -1.574", "H 3.776 0.179 0.103", "H 2.189 -2.660 1.708", "H -1.287 -3.418 0.986", "H 0.016 -3.638 -1.030", "H -2.979 -1.706 -1.727", "H -0.052 -0.833 -3.688", "H -1.392 1.138 -3.322", "H 2.089 1.896 -2.615", "H -0.364 3.701 -0.643", "H 1.624 3.352 0.674", "H -1.299 2.478 2.642", "H -0.253 -0.840 3.678", "H 1.694 0.539 3.339", "H -3.433 -0.253 1.562", "H -3.466 1.494 -0.097"], "the reactants' complex": ["Si -0.648 -0.547 -2.087", "Si 1.004 1.098 -1.825", "Si 2.014 0.964 0.288", "Si 0.389 1.148 1.969", "Si -1.273 -0.493 1.742", "Si -2.252 -0.353 -0.386", "Si -3.268 1.755 -0.576", "Si -1.653 3.443 -0.340", "Si -0.027 3.199 -2.015", "Si -0.632 3.253 1.765", "H 0.386 4.329 1.927", "O -0.779 -4.163 -0.140", "O 2.960 -2.595 -1.565", "O 1.734 -3.744 0.436", "O 2.197 -2.449 2.656", "H -0.047 -1.907 -2.086", "H -1.320 -0.350 -3.403", "H 2.038 0.950 -2.890", "H 2.776 -0.306 0.424", "H 2.982 2.089 0.429", "H 1.032 1.034 3.310", "H -2.326 -0.251 2.769", "H -0.710 -1.847 1.983", "H -3.285 -1.419 -0.540", "H -3.933 1.880 -1.903", "H -4.313 1.912 0.474", "H -2.304 4.781 -0.463", "H 0.993 4.278 -1.885", "H -0.663 3.332 -3.356", "H -1.653 3.426 2.836", "H -0.909 -3.785 -1.021", "H 3.331 -1.777 -1.205", "H 2.489 -3.034 -0.776", "H 2.139 -4.617 0.540", "H 0.203 -3.995 0.071", "H 2.000 -2.956 1.795", "H 1.328 -2.281 3.047"], "saddle 1": ["Si -3.216 -2.384 -0.296", "Si -1.859 -1.617 1.460", "Si 0.332 -2.372 1.072", "Si 1.133 -1.462 -0.932", "Si -0.244 -2.272 -2.656", "Si -2.445 -1.511 -2.334", "Si -2.576 0.833 -2.216", "Si -1.176 1.609 -0.496", "Si -1.999 0.728 1.512", "Si 0.975 0.869 -1.046", "H 0.821 0.969 -2.567", "O 1.453 0.908 1.263", "O 3.960 0.300 1.269", "O 4.347 3.088 1.430", "O 1.575 3.427 1.798", "H -4.628 -1.966 -0.064", "H -3.192 -3.874 -0.340", "H -2.365 -2.180 2.748", "H 0.295 -3.860 0.986", "H 1.205 -2.022 2.227", "H 2.529 -1.938 -1.170", "H -0.271 -3.764 -2.680", "H 0.254 -1.821 -3.987", "H -3.317 -2.010 -3.440", "H -2.183 1.424 -3.527", "H -4.000 1.205 -1.975", "H -1.250 3.101 -0.447", "H -3.434 1.096 1.688", "H -1.264 1.259 2.693", "H 2.162 1.742 -0.888", "H 0.943 0.425 1.927", "H 2.953 0.480 1.303", "H 4.167 -0.153 2.099", "H 4.324 2.105 1.377", "H 3.399 3.325 1.545", "H 1.127 3.886 1.072", "H 1.467 2.429 1.592"], "intermediate 1": ["Si -4.398 -0.119 -0.242", "Si -2.869 1.383 0.712", "Si -1.298 0.106 1.894", "Si -0.152 -1.435 0.540", "Si -1.637 -2.697 -0.772", "Si -3.306 -1.443 -1.841", "Si -2.184 -0.077 -3.380", "Si -0.451 0.944 -2.156", "Si -1.718 2.540 -0.973", "Si 1.594 -0.406 -0.627", "H 1.927 -0.926 -1.977", "O 4.986 1.687 2.658", "O 2.937 -0.121 2.889", "O 5.360 0.471 0.118", "O 2.989 -0.998 0.283", "H -5.018 -0.972 0.814", "H -5.511 0.634 -0.893", "H -3.593 2.277 1.668", "H -1.981 -0.644 2.990", "H -0.296 0.995 2.554", "H 0.438 -2.420 1.510", "H -2.259 -3.726 0.114", "H -0.856 -3.448 -1.800", "H -4.293 -2.379 -2.463", "H -3.184 0.794 -4.078", "H -1.655 -0.990 -4.443", "H 0.194 1.823 -3.217", "H -2.709 3.371 -1.730", "H -0.841 3.531 -0.272", "H 1.895 1.019 -0.359", "H 4.233 1.068 2.830", "H 2.936 -0.476 1.965", "H 2.061 0.280 3.004", "H 5.329 0.938 0.981", "H 5.658 1.454 3.316", "H 4.545 -0.080 0.125", "H 3.130 -1.958 0.261"], "saddle 2": ["Si -0.428 -3.708 1.311", "Si -2.271 -3.010 0.032", "Si -3.254 -1.158 1.093", "Si -1.684 0.589 1.238", "Si 0.085 -0.191 2.555", "Si 1.148 -1.972 1.466", "Si 1.837 -1.505 -0.723", "Si 0.033 -0.669 -1.955", "Si -1.531 -2.420 -2.119", "Si -1.114 1.123 -0.971", "H 1.182 1.396 0.133", "O 1.386 3.472 1.583", "O 2.261 4.878 -0.779", "O -0.559 2.677 -1.274", "O 2.850 2.285 -1.419", "H -0.891 -4.109 2.670", "H 0.192 -4.908 0.679", "H -3.261 -4.124 -0.060", "H -3.725 -1.572 2.446", "H -4.452 -0.721 0.321", "H -2.336 1.760 1.900", "H -0.493 -0.754 3.815", "H 1.032 0.876 2.966", "H 2.306 -2.453 2.277", "H 2.233 -2.817 -1.325", "H 3.042 -0.639 -0.772", "H 0.483 -0.301 -3.332", "H -0.931 -3.621 -2.768", "H -2.701 -2.007 -2.947", "H -2.425 1.177 -1.700", "H 1.305 2.606 1.087", "H 1.477 5.151 -1.279", "H 2.476 3.972 -1.119", "H 0.307 2.778 -0.832", "H 1.661 4.091 0.876", "H 2.181 1.855 -0.777", "H 2.580 1.975 -2.297"], "intermediate 2": ["Si 0.721 1.203 3.535", "Si 2.149 2.327 2.047", "Si 0.869 3.711 0.651", "Si -0.678 2.414 -0.549", "Si -2.076 1.334 0.996", "Si -0.807 -0.118 2.334", "Si 0.470 -1.668 1.119", "Si 1.762 -0.544 -0.485", "Si 3.295 0.782 0.703", "Si 0.441 0.825 -1.875", "H -2.038 -1.487 -1.618", "O 0.488 -2.237 -4.216", "O -1.091 -3.689 -2.396", "O -0.612 -0.059 -2.800", "O -3.455 -2.503 0.220", "H 1.525 0.344 4.449", "H -0.004 2.200 4.371", "H 3.128 3.152 2.814", "H 0.148 4.727 1.467", "H 1.765 4.440 -0.290", "H -1.500 3.309 -1.417", "H -3.177 0.618 0.301", "H -2.698 2.352 1.892", "H -1.697 -0.834 3.294", "H -0.382 -2.719 0.506", "H 1.387 -2.343 2.083", "H 2.512 -1.540 -1.307", "H 4.187 1.516 -0.239", "H 4.156 -0.087 1.554", "H 1.343 1.538 -2.822", "H 0.178 -1.382 -3.847", "H -1.499 -2.830 -2.073", "H -1.830 -4.175 -2.791", "H -0.007 -2.883 -3.664", "H -1.271 -0.694 -2.269", "H -2.809 -2.905 0.820", "H -2.892 -2.096 -0.498"], "saddle 3": ["Si 0.731 1.217 3.539", "Si 2.161 2.322 2.040", "Si 0.881 3.709 0.647", "Si -0.675 2.417 -0.546", "Si -2.075 1.345 1.001", "Si -0.810 -0.099 2.351", "Si 0.445 -1.663 1.132", "Si 1.736 -0.553 -0.484", "Si 3.285 0.760 0.696", "Si 0.414 0.811 -1.881", "H -2.008 -1.476 -1.647", "O 0.454 -2.149 -4.258", "O -0.991 -3.703 -2.387", "O -0.652 -0.066 -2.778", "O -3.465 -2.509 0.181", "H 1.531 0.357 4.456", "H 0.016 2.224 4.374", "H 3.151 3.141 2.799", "H 0.171 4.731 1.467", "H 1.778 4.433 -0.298", "H -1.499 3.320 -1.405", "H -3.165 0.614 0.302", "H -2.715 2.360 1.887", "H -1.702 -0.805 3.318", "H -0.428 -2.701 0.526", "H 1.356 -2.353 2.091", "H 2.480 -1.562 -1.296", "H 4.181 1.484 -0.250", "H 4.143 -0.110 1.548", "H 1.334 1.525 -2.814", "H 0.115 -1.325 -3.839", "H -1.420 -2.858 -2.081", "H -1.721 -4.231 -2.743", "H 0.025 -2.841 -3.711", "H -1.342 -0.767 -2.205", "H -2.820 -2.900 0.790", "H -2.903 -2.098 -0.526"], "the products' complex": ["Si 3.422 -2.034 -0.229", "Si 1.521 -3.337 -0.672", "Si 0.103 -3.278 1.196", "Si -0.570 -1.071 1.630", "Si 1.359 0.185 2.086", "Si 2.778 0.178 0.217", "Si 1.650 1.026 -1.658", "Si -0.287 -0.236 -2.065", "Si 0.389 -2.439 -2.519", "Si -1.754 -0.177 -0.211", "H 0.879 4.334 0.980", "O -2.341 1.298 0.080", "O -1.693 3.363 -1.446", "O -2.012 2.482 2.428", "O -4.966 1.681 0.071", "H 4.157 -2.594 0.940", "H 4.344 -2.069 -1.399", "H 1.932 -4.743 -0.958", "H -1.087 -4.138 0.940", "H 0.815 -3.848 2.376", "H -1.428 -1.079 2.855", "H 1.000 1.589 2.434", "H 2.091 -0.383 3.254", "H 3.992 1.000 0.496", "H 1.307 2.457 -1.429", "H 2.563 0.976 -2.836", "H -0.956 0.307 -3.287", "H 1.283 -2.475 -3.712", "H -0.797 -3.287 -2.830", "H -2.835 -1.174 -0.519", "H -2.110 2.026 1.542", "H -0.747 3.507 -1.300", "H -1.918 2.574 -0.871", "H 0.236 3.939 0.881", "H -1.057 2.597 2.538", "H -3.977 1.517 0.086", "H -5.286 1.326 0.912"]}, "run_times": ["search by a learned potential (OrbMol-v2) plus a model of solvation (37 atoms): 1,589 s on 32 vCPUs (Intel Xeon).", "convergence of saddles, with the descents to their ends, by B3LYP-D4 in C-PCM water, in PySCF, 4 runs (37 atoms): 1,282 to 2,677 s each on 16 vCPUs (AMD EPYC).", "relaxation of the lowest candidates by B3LYP-D4 in C-PCM water, in PySCF, 6 runs (26 to 37 atoms): 52 to 2,146 s each on 16 vCPUs (AMD EPYC, Intel Xeon).", "vibrations by B3LYP-D4 in C-PCM water, in PySCF, 16 runs (26 to 37 atoms): 543 to 2,003 s each on 32 vCPUs (AMD EPYC, Intel Xeon).", "search by a learned potential (OrbMol-v2) plus a model of solvation, 3 runs (11 to 27 atoms): 37 to 298 s each on 16 vCPUs (AMD EPYC).", "relaxation of the lowest candidates by B3LYP-D4 in C-PCM water, in PySCF, 3 runs (2 to 11 atoms): 12 to 108 s each on 4 vCPUs (AMD EPYC).", "vibrations by B3LYP-D4 in C-PCM water, in PySCF, 3 runs (2 to 11 atoms): 4 to 101 s each on 4 vCPUs (AMD EPYC).", "search by a learned potential (OrbMol-v2) plus a model of solvation, 2 runs (2 to 3 atoms): 10 to 13 s each on 4 vCPUs (AMD EPYC).", "def2-TZVPD single points in PySCF, in four functionals in SMD water, and in ωB97M-V also in C-PCM and a vacuum, 8 runs (27 to 37 atoms): 688 to 2,495 s each on 8 vCPUs (AMD EPYC, Intel Xeon).", "def2-TZVPD single points in PySCF, in four functionals in SMD water, and in ωB97M-V also in C-PCM and a vacuum, 4 runs (2 to 26 atoms): 5 to 874 s each on 4 vCPUs (AMD EPYC)."]}